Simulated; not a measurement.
{"formula": "Sr2Cu2CoAlO7", "space_group": "Ima2", "property": "effective masses", "method": {"name": "r²SCAN+U without spin–orbit coupling or phonons, as the bare bands' conductivity masses, averaged over each edge's carriers at 300 K", "program": "The DFT code and BoltzTraP2 26.3.1"}, "notes": ["A carrier's mass is the harmonic mean over directions.", "The distance to the next band is the least at one k-point, among the states within 0.1 eV of the edge.", "The moments are held in their order, which a real crystal may have lost at 300 K. Another order, even of nearly the same energy, can halve or double a heavy mass.", "Values are capped at 50 mₑ. A heavier mass is only rough, and the interpolation's noise can make it far too light.", "These masses can depend strongly on the U, and with the same U two codes differed by a quarter in one of our tests. Real carriers in such a crystal may hop as small polarons, which are left out.", "Coordinates of k are in the reciprocal axes of the conventional cell.", "The remaining notes are on the crystal's structure and ground state.", "r²SCAN binds monovalent Cu in oxides too weakly against divalent Cu and the metal, by about 0.1 eV for each Cu atom in our test against measurement. So it makes Cu₂O unstable against CuO and Cu, though the real one is stable.", "r²SCAN+U can choose the wrong magnetic order, or give one to a crystal that really has none."], "caution": "Some of these results are doubtful; see the notes after them.", "structure": {"cell": {"a": 22.695, "b": 5.323, "c": 5.274}, "sites": [["Sr", "8c", 0.1498, 0.0096, 0], ["Cu", "8c", 0.0596, 0.5006, 0.0069], ["Co", "4b", 0.25, 0.5609, 0.9636], ["Al", "4a", 0, 0, 0.0064], ["O", "4b", 0.25, 0.6064, 0.6034], ["O", "8c", 0.0542, 0.1786, 0.1856], ["O", "8c", 0.0548, 0.6777, 0.3298], ["O", "8c", 0.1725, 0.0242, 0.5145]], "relaxed_in": "r²SCAN+U (U = 2.3 eV on Co)", "starting_structure": "a calculated one from the Materials Project"}, "values": {"electron_mass_mₑ": 4.1, "electron_masses_by_direction_mₑ": {"along c": 2.7, "along b": 2.8, "along a": "over 50"}, "electron_density_of_states_mass_mₑ": 11, "effective_density_of_conduction_states_at_300_K_per_cm3": 9e+20, "conduction_bottom_at": "near k = (1, 0.4, 0.43)", "distance_to_the_next_conduction_band_of_its_spin_eV": 0.0, "hole_mass_mₑ": 5.5, "hole_masses_by_direction_mₑ": {"along c": 4.1, "along b": 5.4, "along a": 8.4}, "hole_density_of_states_mass_mₑ": 5.0, "effective_density_of_valence_states_at_300_K_per_cm3": 2.8e+20, "valence_top_at": "near k = (1, 0.45, 0.44)", "distance_to_the_next_valence_band_of_its_spin_eV": 0.02}, "ground_state": {"method": "r²SCAN+U", "program": "dft", "energy_above_hull_meV_per_atom": 87, "magnetic_order": "antiferromagnetic"}, "notes_on_the_results": {"notes": ["The conduction band comes within 0.02 eV of its bottom at a point near k = (1, 0.45, 0.44) too.", "Electrons, whose edge lies at a point near k = (1, 0.4, 0.43): 2.67 mₑ along c, 2.77 along b and 520 along a, with a harmonic mean of 4.07. Their band comes within 0.02 eV of that edge at a point near k = (1, 0.45, 0.44), where the gap counts as direct. Their density-of-states mass, with all bands and valleys, is 10.9 mₑ. At the edge's own wavevector, the next band of its spin lies 0.05 eV higher. Among the states within 0.1 eV of the edge, that vertical distance falls to zero.", "The gap of these bands, 1.31 eV, is well under HSE06's, 3.31, but HSE06 can overstate the gaps of such compounds, so either may be the nearer.", "The remaining notes are on the crystal's structure and ground state.", "One compound that might be among its lowest competing phases, Cu₅Co₁₉O₃₂ (structure by analogy, space group R3m, with 56 atoms in its primitive cell), went uncalculated, so the energy above the hull may be too low.", "The crystal has moments on Cu, which has no U, and in our tests on such compounds the gap in r²SCAN+U was typically a third of HSE06's."], "on_the_method": {"known_error": "We have no test on magnets or on bands as narrow as its electrons' and holes', whose masses depend strongly on the functional and the U, and whose real carriers often hop as small polarons."}}, "run_times": {"this_property": ["r²SCAN+U single point with band energies, 6 runs (26 atoms, 147 k-points, spin-polarised): from 47 s (bands at 1 k-point) to 3.7 min (bands at 320 k-points) on 16 vCPUs (AMD EPYC), summing to 13 min.", "BoltzTraP2, band interpolation and Boltzmann transport (26 atoms, 12 bands, 558 irreducible k-points): 8 s on 4 vCPUs (AMD EPYC).", "Together these used 3.6 vCPU-hours."]}}